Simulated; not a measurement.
{"formula": "V3MnRu2", "space_group": "P4/mmm", "property": "magnetic ground state among collinear orders", "method": {"name": "r²SCAN", "program": "dft", "known_error": "On metals of V to Ni other than oxides and halides in our tests, it told rightly whether a magnet has a net moment or is an antiferromagnet in 82 of 96, made strong magnets' net moments 14% too large on average, and gave moments to 13 of 22 that have no magnetic order. Its competing phases and elements may have used any of our builds. Put on one zero, their energies agreed within 0.13 meV per atom in nine of ten, but about one magnetic run in fifty ended in another state."}, "notes": ["The moments are spins alone, and a site's is that within a sphere whose radius is about 0.4 of its atom's shortest bond.", "A label such as V1 counts that element's sites, in the structure's order.", "The polarisation is averaged over about 0.1 eV.", "Moments that are too large can reverse the polarisation's sign, as they do in iron.", "In our tests r²SCAN made most magnetic metals' net moments too large, a few by over half. A weak moment can be several times too large, and even a large one may not be real."], "caution": "Some of these results are doubtful; see the notes after them.", "structure": {"cell": {"a": 2.986, "c": 8.942}, "sites": [["V", "1a", 0, 0, 0], ["V", "2g", 0, 0, 0.3385], ["Mn", "1d", 0.5, 0.5, 0.5], ["Ru", "2h", 0.5, 0.5, 0.1674]], "relaxed_in": "r²SCAN", "starting_structure": "a calculated one from the Alexandria database"}, "values": {"magnetic_order": "ferrimagnetic", "kind_of_order_is_decided_in_this_method": true, "net_moment_μB_per_formula_unit": 0.96, "magnetisation_T": 0.14, "site_moments_μB": {"V1": 0.77, "V2": 1.4, "Mn": -2.55, "Ru": -0.3}, "spin_polarisation_at_fermi_level_percent": 48, "list_of_orders": [{"order": "the ground state's order (spins opposed in all of the Mn–V2 pairs at 2.56 Å and none of the V1–V1 pairs at 2.99 Å)", "energy_meV_per_magnetic_atom": 0}, {"order": "spins opposed in half of the V1–V1 pairs at 2.99 Å (0.5 μB on only 1/3 of the V and no moment on Mn)", "energy_meV_per_magnetic_atom": 87}]}, "ground_state": {"method": "r²SCAN", "program": "dft", "energy_above_hull_meV_per_atom": 48}, "notes_on_the_results": {"notes": ["By their coarse meshes of k-points, the list's energies can be several meV off.", "Spins are opposed in all of the Mn–V2 pairs at 2.56 Å and in none of the V2–V2 pairs at 2.89 Å.", "This is the lowest state found from 27 collinear starts. The list's distances and energies, per V or Mn atom, are from rougher runs with fewer k-points, on one structure close to the final one. With the two compared states relaxed and with the full k-points, this state lies 41 meV per V or Mn atom below the state that parallel spins led to. Some spins of a parallel start turned over by themselves, so there is no relaxed parallel state to compare with."]}}